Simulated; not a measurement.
{"series": "Ions by the loss of I from SnIₙ, in the gas", "what_changes": "the number of I ligands, n", "about": "These values are gathered from the members' own records, and the series may have further members that aren't given here. A pair of members is compared in the methods that have both. The methods disagree on it if two put it in opposite orders, each by more than any stated margin, and it's otherwise too close to tell if one is within that margin. Signs are counted likewise. A percentage is null where the mean size is within the margin. Agreement between methods doesn't show that they're right.", "quantities": [{"quantity": "the threshold at 0 K of dissociative attachment, with the electron on what is lost, in eV", "methods_and_checks": ["A threshold is the least energy that an electron has to bring for the parts at rest, with no barrier or resonance calculated, and a negative one means that the step gives out energy. Single points in PySCF, in a triple-zeta basis with diffuse functions (quadruple zeta for CCSD(T)), on ωB97X-D3(BJ) structures, with a shared spin–orbit shift and, unless the value is vertical, zero-point energy. A member may never have been made. Each ion has the lowest form that any start reached. Other isomers weren't searched for, and may lie lower. Thresholds of attachment aren't checked against measurements."], "members": [{"member": "e⁻ + SnI → Sn + I⁻", "note": "One determinant may give only part of the spin–orbit lowering of the free Sn, so thresholds that produce it may be too high.", "ωB97M-V": -0.26, "PBE0-D3(BJ)": -0.13, "r²SCAN-D4": -0.15, "B2GP-PLYP-D3(BJ)": -0.09, "CCSD(T)": -0.27}, {"member": "e⁻ + SnI2 → SnI + I⁻", "ωB97M-V": -0.41, "PBE0-D3(BJ)": -0.28, "r²SCAN-D4": -0.34, "B2GP-PLYP-D3(BJ)": -0.21, "CCSD(T)": -0.38}, {"member": "e⁻ + SnI3 → SnI2 + I⁻", "ωB97M-V": -1.97, "PBE0-D3(BJ)": -1.82, "r²SCAN-D4": -1.83, "B2GP-PLYP-D3(BJ)": -1.88, "CCSD(T)": -1.99}, {"member": "e⁻ + SnI4 → SnI3 + I⁻", "ωB97M-V": -0.72, "PBE0-D3(BJ)": -0.71, "r²SCAN-D4": -0.85, "B2GP-PLYP-D3(BJ)": -0.62, "CCSD(T)": -0.69}], "agreement": {"margin": 0.05, "all methods": {"on_each_member's_sign": {"agree": 4, "disagree": 0}, "on_each_pair's_order": {"agree": 6, "disagree": 0}}, "PBE0-D3(BJ) against ωB97M-V": {"on_each_member's_sign": {"agree": 4, "disagree": 0}, "on_each_pair's_order": {"agree": 6, "disagree": 0}, "mean_difference": 0.105, "mean_absolute_difference_as_percent_of_the_mean_size": 12.5, "mean_absolute_difference_in_changes_between_members_as_percent_of_their_mean_size": 7.7}, "r²SCAN-D4 against ωB97M-V": {"on_each_member's_sign": {"agree": 4, "disagree": 0}, "on_each_pair's_order": {"agree": 6, "disagree": 0}, "mean_difference": 0.0475, "mean_absolute_difference_as_percent_of_the_mean_size": 13.4, "mean_absolute_difference_in_changes_between_members_as_percent_of_their_mean_size": 15.6}, "B2GP-PLYP-D3(BJ) against ωB97M-V": {"on_each_member's_sign": {"agree": 4, "disagree": 0}, "on_each_pair's_order": {"agree": 6, "disagree": 0}, "mean_difference": 0.14, "mean_absolute_difference_as_percent_of_the_mean_size": 16.7, "mean_absolute_difference_in_changes_between_members_as_percent_of_their_mean_size": 7.4}, "CCSD(T) against ωB97M-V": {"on_each_member's_sign": {"agree": 4, "disagree": 0}, "on_each_pair's_order": {"agree": 6, "disagree": 0}, "mean_difference": 0.0075, "mean_absolute_difference_as_percent_of_the_mean_size": 2.7, "mean_absolute_difference_in_changes_between_members_as_percent_of_their_mean_size": 3.5}}}, {"quantity": "the threshold at 0 K of dissociative ionisation, in eV", "methods_and_checks": ["A threshold is the least energy that an electron has to bring for the parts at rest, with no barrier or resonance calculated, and a negative one means that the step gives out energy. Single points in PySCF, in a triple-zeta basis with diffuse functions (quadruple zeta for CCSD(T)), on ωB97X-D3(BJ) structures, with a shared spin–orbit shift and, unless the value is vertical, zero-point energy. A member may never have been made. Each ion has the lowest form that any start reached. Other isomers weren't searched for, and may lie lower. The check that follows covers only the members that are marked as within it. On 16 measured thresholds of dissociative ionisation (of halomethanes, three hydrides and three carbonyls), ωB97M-V is off by a mean of 0.25 eV (2.1%), which passes the limit of 3% that was set beforehand, as do its trends."], "members": [{"member": "e⁻ + SnI → Sn⁺ + I + 2 e⁻", "ωB97M-V": 9.7, "PBE0-D3(BJ)": 9.99, "r²SCAN-D4": 10.11, "B2GP-PLYP-D3(BJ)": 9.89, "CCSD(T)": 9.8}, {"member": "e⁻ + SnI2 → SnI⁺ + I + 2 e⁻", "ωB97M-V": 9.54, "PBE0-D3(BJ)": 9.71, "r²SCAN-D4": 9.73, "B2GP-PLYP-D3(BJ)": 9.64, "CCSD(T)": 9.54}, {"member": "e⁻ + SnI3 → SnI2⁺ (rearranged) + I + 2 e⁻", "note": "SnI2⁺ has 1 new I–I contact at a bonding distance (3.15 Å). So this value isn't comparable with an intact ion's.", "ωB97M-V": 9.7, "PBE0-D3(BJ)": 9.78, "r²SCAN-D4": 9.83, "B2GP-PLYP-D3(BJ)": 9.68, "CCSD(T)": 9.7}, {"member": "e⁻ + SnI4 → SnI3⁺ + I + 2 e⁻", "ωB97M-V": 9.94, "PBE0-D3(BJ)": 9.97, "r²SCAN-D4": 9.93, "B2GP-PLYP-D3(BJ)": 9.93, "CCSD(T)": 9.88}], "agreement": {"margin": 0.05, "all methods": {"on_each_member's_sign": {"agree": 4, "disagree": 0}, "on_each_pair's_order": {"agree": 3, "disagree": 1, "too_close_to_tell": 2}}, "PBE0-D3(BJ) against ωB97M-V": {"on_each_member's_sign": {"agree": 4, "disagree": 0}, "on_each_pair's_order": {"agree": 4, "disagree": 0, "too_close_to_tell": 2}, "mean_difference": 0.143, "mean_absolute_difference_as_percent_of_the_mean_size": 1.5, "mean_absolute_difference_in_changes_between_members_as_percent_of_their_mean_size": 72.5}, "r²SCAN-D4 against ωB97M-V": {"on_each_member's_sign": {"agree": 4, "disagree": 0}, "on_each_pair's_order": {"agree": 4, "disagree": 1, "too_close_to_tell": 1}, "mean_difference": 0.18, "mean_absolute_difference_as_percent_of_the_mean_size": 1.9, "mean_absolute_difference_in_changes_between_members_as_percent_of_their_mean_size": 110.0}, "B2GP-PLYP-D3(BJ) against ωB97M-V": {"on_each_member's_sign": {"agree": 4, "disagree": 0}, "on_each_pair's_order": {"agree": 3, "disagree": 0, "too_close_to_tell": 3}, "mean_difference": 0.065, "mean_absolute_difference_as_percent_of_the_mean_size": 0.8, "mean_absolute_difference_in_changes_between_members_as_percent_of_their_mean_size": 61.7}, "CCSD(T) against ωB97M-V": {"on_each_member's_sign": {"agree": 4, "disagree": 0}, "on_each_pair's_order": {"agree": 5, "disagree": 0, "too_close_to_tell": 1}, "mean_difference": 0.01, "mean_absolute_difference_as_percent_of_the_mean_size": 0.4, "mean_absolute_difference_in_changes_between_members_as_percent_of_their_mean_size": 40.0}}}, {"quantity": "the threshold at 0 K of dissociative attachment, with the electron on what remains, in eV", "methods_and_checks": ["A threshold is the least energy that an electron has to bring for the parts at rest, with no barrier or resonance calculated, and a negative one means that the step gives out energy. Single points in PySCF, in a triple-zeta basis with diffuse functions (quadruple zeta for CCSD(T)), on ωB97X-D3(BJ) structures, with a shared spin–orbit shift and, unless the value is vertical, zero-point energy. A member may never have been made. Each ion has the lowest form that any start reached. Other isomers weren't searched for, and may lie lower. Thresholds of attachment aren't checked against measurements."], "members": [{"member": "e⁻ + SnI → Sn⁻ + I", "ωB97M-V": 1.55, "PBE0-D3(BJ)": 1.58, "r²SCAN-D4": 1.5, "B2GP-PLYP-D3(BJ)": 1.71, "CCSD(T)": 1.43}, {"member": "e⁻ + SnI2 → SnI⁻ + I", "ωB97M-V": 1.04, "PBE0-D3(BJ)": 1.16, "r²SCAN-D4": 1.08, "B2GP-PLYP-D3(BJ)": 1.26, "CCSD(T)": 1.03}, {"member": "e⁻ + SnI3 → SnI2⁻ + I", "ωB97M-V": -0.99, "PBE0-D3(BJ)": -0.76, "r²SCAN-D4": -0.77, "B2GP-PLYP-D3(BJ)": -0.81, "CCSD(T)": -0.96}, {"member": "e⁻ + SnI4 → SnI3⁻ + I", "ωB97M-V": -1.71, "PBE0-D3(BJ)": -1.54, "r²SCAN-D4": -1.61, "B2GP-PLYP-D3(BJ)": -1.58, "CCSD(T)": -1.67}], "agreement": {"margin": 0.05, "all methods": {"on_each_member's_sign": {"agree": 4, "disagree": 0}, "on_each_pair's_order": {"agree": 6, "disagree": 0}}, "PBE0-D3(BJ) against ωB97M-V": {"on_each_member's_sign": {"agree": 4, "disagree": 0}, "on_each_pair's_order": {"agree": 6, "disagree": 0}, "mean_difference": 0.137, "mean_absolute_difference_as_percent_of_the_mean_size": 10.4, "mean_absolute_difference_in_changes_between_members_as_percent_of_their_mean_size": 5.5}, "r²SCAN-D4 against ωB97M-V": {"on_each_member's_sign": {"agree": 4, "disagree": 0}, "on_each_pair's_order": {"agree": 6, "disagree": 0}, "mean_difference": 0.0775, "mean_absolute_difference_as_percent_of_the_mean_size": 7.8, "mean_absolute_difference_in_changes_between_members_as_percent_of_their_mean_size": 7.4}, "B2GP-PLYP-D3(BJ) against ωB97M-V": {"on_each_member's_sign": {"agree": 4, "disagree": 0}, "on_each_pair's_order": {"agree": 6, "disagree": 0}, "mean_difference": 0.172, "mean_absolute_difference_as_percent_of_the_mean_size": 13.0, "mean_absolute_difference_in_changes_between_members_as_percent_of_their_mean_size": 2.5}, "CCSD(T) against ωB97M-V": {"on_each_member's_sign": {"agree": 4, "disagree": 0}, "on_each_pair's_order": {"agree": 6, "disagree": 0}, "mean_difference": -0.015, "mean_absolute_difference_as_percent_of_the_mean_size": 3.8, "mean_absolute_difference_in_changes_between_members_as_percent_of_their_mean_size": 4.4}}}]}